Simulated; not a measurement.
{"title": "F• taking H from (*Ge)₂(*GeH)GeH, on Ge(100)-(2×1), with one H on each dimer atom", "sort": "abstraction by a radical", "process": "chemical etching, by neutral molecules or atoms in a vacuum, with no ions, light or solvent", "equation": "(*Ge)₂(*GeH)GeH + F(g) → (*Ge)₂(*GeH)Ge• + HF(g)", "notation": "A star marks an atom that is bound to the rest of the solid, a dot a dangling bond, and (g) one molecule or atom in the gas.", "surface": "Ge(100)-(2×1), with one H on each dimer atom.", "molecules": ["F, fluorine atom"], "series": [{"series": "A radical takes an atom from the surface (the surface: Ge(100)-(2×1), with one H on each dimer atom; the site: 1; the bond: to H; the atom's end groups: H; the atom's bonds to the solid: 3)", "what_changes": "the etchant", "here": "F"}, {"series": "A radical takes an atom from the surface (the etchant: F; the atom's end groups: H; the atom's bonds to the solid: 3; the kind of bond: an end group's)", "what_changes": "the surface and its site", "here": "Ge(100)-(2×1), with one H on each dimer atom; site 1; (*Ge)₂(*GeH)GeH; bond to H"}], "method": {"slab": "The slab was cut from the bulk crystal, with 7 atomic layers and an H-capped back. The lowest 2 layers and their H are held. For this record DFT relaxed all but the 32 held atoms of the slab's 80 (Ge₅₆H₂₄), in a periodic cell of 11.31 by 11.31 Å at 90° (1.28 nm²) that is 25 Å high. The cell's sides and the held atoms' places were set beforehand, with our DFT code, another plane-wave PAW code.", "dft": "Plane-wave PAW DFT in VASP 6.6.1, with a cutoff of 500 eV, a 2×2 mesh of k-points shifted from Γ by 0.5 and 0.5 of a step, Gaussian smearing of 0.01 eV and a dipole correction. Each gas is one molecule in a box, at the same cutoff. The PAW datasets are VASP's F_GW_new, Ge_GW, Ge_d and H_GW, whose projectors are applied in real space on slabs. Of an element's two, the one with the d shell as valence is for its atoms in the bonds that the search named, those that leave, those bound to N, O or F before the step, and a gas's. Structures were converged on r²SCAN+rVV10's own forces, to 0.045 eV/Å unless a doubt says otherwise, by our optimiser, in which a learned potential only chooses the next point. Each energy is then a single point from a fresh start, with its total moment held at a whole number. Where a closed shell on a slab had orbitals that polarise easily, or a narrow gap, a start with opposed moments was tried too, and a triplet if that won, if the gap was narrow or, in r²SCAN+rVV10, if one atom had filled and empty levels close together. A molecule with a small gap was tried at other total moments. Other methods began from r²SCAN+rVV10's moments, and on a slab kept an open shell's total. The lowest state is given, and that search can miss a lower one. The values in HSE06-D3(BJ), rev-vdW-DF2 and RPBE are such single points on r²SCAN+rVV10's structures, and not those methods' own minima or saddles. RPBE has no dispersion term, so can put a state that dispersion binds, as it does a large adsorbed molecule, far too high. Short launches in RPBE start each run, seed its spins, and print the charges of r²SCAN+rVV10's orbitals, which they then hold still. Their energies and forces, of which VASP can warn, aren't used. HSE06's exact exchange is on VASP's coarser grid (PRECFOCK = Fast), which by an estimate puts about 1% of such cases off by 0.02 to 0.05 eV, or over 10% of a small value.", "search": "Paths were searched with the potential PET-MAD (PET-MAD-S 1.6, learned from r²SCAN without spin), with D3(BJ) added. From 1 choice of reacting atoms it relaxed 104 poses with the bonds half made, tried to climb from 10 of them to saddles, and drove the bonds from 10 other starts, and found 13 paths, repeats included. One of the lowest paths was then tried in DFT. A lower path, or another reaction altogether, may exist. Any barrier between the gas and the path's start wasn't searched for in DFT. Beside those counts, a second search from 29 new starts, with another learned potential, offered DFT no further path. The lowest product was also sought by a second search, from new starts.", "zero_point_terms": "They are harmonic, from the vibrations of 7 atoms at and around the reacting bonds, with all the others held. DFT's are from central differences of 0.03 Å, which soften the turning of an X–H, so that a free H₂'s or HF's reads up to about 200i cm⁻¹. "}, "known_errors": ["For five abstractions of H from silanes and germane by H or Br atoms in the gas, whose measured activation energies are 0.03 to 0.22 eV, r²SCAN+rVV10 and HSE06-D3(BJ) gave no barrier, and CCSD(T) on r²SCAN+rVV10's paths was 67% too low, so all missed our mark. These checks, and any counts of repeated searches, are from calculations in our DFT code, another code. The quickest 26 of 28 steps that were searched afresh in both codes had the same sort of outcome, though in one a search found only a part of the path. Their r²SCAN+rVV10 barriers and other energies differed by a mean 0.018 eV (under 2%), and by at most 0.05 eV but for two reaction energies (0.13 and 0.28 eV), whose searches probably found different products. The other 2 weren't compared.", "In a random 44 steps with a whole barrier, a harder search from another seed moved that by a mean 0.04 eV (3%), and lowered no highest saddle by over 0.05 eV, but in two it found only a barrier 0.3 or 0.5 eV (5 or 48%) higher. Of eight with a partial or stray path, it lowered one by 1.05 eV (75% of those barriers' mean). Of 11 with no barrier, it gave a saddle in one. ", "Energies are electronic ones, extrapolated to no smearing, with no zero-point, thermal or entropy terms and no spin–orbit coupling. They hold for this slab and coverage, and the slab's size wasn't varied for this case."], "doubts": ["Semilocal DFT spreads an unpaired electron too widely, which usually lowers a radical's barriers, and can remove them.", "Some of these results are doubtful; see the notes after them."], "reacting_bonds": {"mechanism_searched": "The radical takes H from Ge, and leaves with it.", "site_and_mechanism": "directly", "bonds_to_form": ["F81–H73"], "bonds_to_break": ["Ge49–H73"]}, "outcome": "No barrier was found along this path. DFT followed it downhill to the reacted state. It starts 0.65 eV below the reactants apart, with the gas's nearest atom 2.5 Å from one of the surface's. The step's largest rise is from the path's end to the products apart.", "values": [{"quantity": "barrier from the path's start to its end", "definition": "No saddle was found, in r²SCAN+rVV10. The other methods didn't test that.", "eV": {"r²SCAN+rVV10": 0.0}}, {"quantity": "largest rise", "definition": "Each method's own largest rise from one state to a later one, between the reactants and the products, among the states that it calculated. In r²SCAN+rVV10 it's from the path's end to the products apart.", "eV": {"r²SCAN+rVV10": 0.19, "HSE06-D3(BJ)": 0.15, "rev-vdW-DF2": 0.16, "RPBE": 0.0}, "agreement": "The slab's 3 methods with dispersion span 0.04 eV, or 21% of r²SCAN+rVV10's value.", "zero_point_term_to_add_eV": {"r²SCAN+rVV10": -0.03}}, {"quantity": "reaction energy", "definition": "The energy of the products apart less that of the reactants apart. It's negative where the step releases energy. The surface after was relaxed from this path's end, and may not be in its lowest form.", "eV": {"r²SCAN+rVV10": -2.82, "HSE06-D3(BJ)": -2.8, "rev-vdW-DF2": -3.13, "RPBE": -2.99}, "agreement": "The slab's 3 methods with dispersion agree on the sign, and span 0.33 eV, or 12% of r²SCAN+rVV10's value. RPBE, without dispersion, has the same sign as r²SCAN+rVV10.", "zero_point_term_to_add_eV": {"r²SCAN+rVV10": 0.05}}, {"quantity": "reaction energy before anything leaves", "definition": "The energy of the path's end less that of the reactants apart.", "eV": {"r²SCAN+rVV10": -3.01, "HSE06-D3(BJ)": -2.94, "rev-vdW-DF2": -3.28, "RPBE": -2.98}, "agreement": "The slab's 3 methods with dispersion agree on the sign, and span 0.34 eV, or 11% of r²SCAN+rVV10's value. RPBE, without dispersion, has the same sign as r²SCAN+rVV10.", "zero_point_term_to_add_eV": {"r²SCAN+rVV10": 0.08}}, {"quantity": "desorption energy of what leaves", "definition": "The energy of the products apart less that of the path's end. It includes the surface's relaxation afterwards, and no barrier to it was searched for.", "eV": {"r²SCAN+rVV10": 0.19, "HSE06-D3(BJ)": 0.15, "rev-vdW-DF2": 0.16, "RPBE": -0.01}, "agreement": "The slab's 3 methods with dispersion agree on the sign, and span 0.04 eV, or 21% of r²SCAN+rVV10's value.", "zero_point_term_to_add_eV": {"r²SCAN+rVV10": -0.03}}], "notes": ["A separate search over sites and conformers found no product of this equation alone that lies more than 0.05 eV below this path's."], "states": {"about": "All of these are r²SCAN+rVV10's, unless a key names another method. An atom's number is its place in the cell, and a bonded neighbour is any atom within about 1.3 times the sum of the covalent radii, which at a saddle can be a mere contact. Energies count from the surface before the step, with any arriving gas far away. Stiff vibrations are the harmonic ones above 1300 cm⁻¹, of the atoms around the reacting bonds alone. An atom's moment is that within its Voronoi cell. A slab's gap and edges are those of the whole thin slab at its k-points, surface states and underside included, so they aren't the material's own. Those points omit Γ, so they can overstate even the slab's gap, and serve only to compare states. Where a molecule has no bound empty level, its LUMO is a state of its box. The dipole is the whole cell's, and is positive where its positive end is on top. Bader's charges are left out where their basins were doubtful, and on a slab with covalent bonds between like atoms, where their signs can mislead. Hirshfeld's are on another scale, and are usually several times smaller. ", "in_order": [{"state": "the surface before the step", "is": "a minimum", "lengths_Å": {"Ge49–H73": 1.54}, "stiff_vibrations_per_cm": [2051, 2076], "bonded_neighbours_Å": {"Ge49": "H73 1.54, Ge42 2.45, Ge41 2.45, Ge52 2.50", "H73": "Ge49 1.54"}, "hirshfeld_charges_e": {"Ge49": 0.06, "H73": -0.06}, "gap_eV": {"r²SCAN+rVV10": 1.38, "HSE06-D3(BJ)": 1.74}, "band_edges_from_the_vacuum_eV": {"r²SCAN+rVV10": {"highest_filled": -4.92, "lowest_empty": -3.54}, "HSE06-D3(BJ)": {"highest_filled": -5.12, "lowest_empty": -3.38}}, "dipole_e_Å": -0.02}, {"state": "the arriving gas", "is": "an atom of F", "bonded_neighbours_Å": {"F81": "none"}, "hirshfeld_charges_e": {"F81": 0.0}, "moments_muB": {"molecule": 1.0, "F81": 1.0}}, {"state": "the path's start", "is": "no minimum, but the point from which DFT's free relaxation began, as the potential's search placed it", "energy_eV": -0.65, "lengths_Å": {"F81–H73": 2.52, "Ge49–H73": 1.54}}, {"state": "the path's end", "is": "a minimum", "energy_eV": -3.01, "lengths_Å": {"F81–H73": 0.93, "Ge49–H73": 2.58}, "stiff_vibrations_per_cm": [2083, 3772], "bonded_neighbours_Å": {"Ge49": "Ge41 2.45, Ge42 2.46, Ge52 2.53", "H73": "F81 0.93", "F81": "H73 0.93"}, "hirshfeld_charges_e": {"Ge49": 0.0, "H73": 0.15, "F81": -0.19}, "moments_muB": {"cell": 1.0, "Ge49": 0.49}, "gap_eV": {"r²SCAN+rVV10": 0.62, "HSE06-D3(BJ)": 0.95}, "dipole_e_Å": -0.21}, {"state": "the surface after the step", "is": "a minimum", "stiff_vibrations_per_cm": [2076], "bonded_neighbours_Å": {"Ge49": "Ge41 2.46, Ge42 2.46, Ge52 2.52"}, "hirshfeld_charges_e": {"Ge49": 0.01}, "moments_muB": {"cell": 1.0, "Ge49": 0.58}, "gap_eV": {"r²SCAN+rVV10": 0.77, "HSE06-D3(BJ)": 1.11}, "band_edges_from_the_vacuum_eV": {"r²SCAN+rVV10": {"highest_filled": -4.94, "lowest_empty": -4.17}, "HSE06-D3(BJ)": {"highest_filled": -5.12, "lowest_empty": -4.0}}, "dipole_e_Å": -0.04}, {"state": "the leaving gas", "is": "a molecule of HF", "lengths_Å": {"F81–H73": 0.92}, "stiff_vibrations_per_cm": [4056], "bonded_neighbours_Å": {"H73": "F81 0.92", "F81": "H73 0.92"}, "hirshfeld_charges_e": {"H73": 0.22, "F81": -0.22}, "homo_lumo_gap_eV": {"r²SCAN+rVV10": 9.72, "HSE06-D3(BJ)": 10.73}}]}, "structures": {"about": "Positions in Å of the reacting groups and the atoms that hold them, with the vacuum along +z. The minima and saddles are r²SCAN+rVV10's. The slab is periodic in its plane, so two bonded atoms may be printed a cell apart.", "the path's start": "Ge41 4.35 4.18 14.07; Ge42 7.15 6.98 14.07; Ge49 6.19 5.14 15.39; Ge52 7.95 3.37 15.33; H73 5.82 5.50 16.84; F81 5.90 5.43 19.36", "the path's end": "Ge41 4.31 4.17 14.02; Ge42 7.15 7.00 14.03; Ge49 6.19 5.12 15.28; Ge52 7.97 3.33 15.28; H73 7.51 5.51 17.46; F81 8.32 5.73 17.85"}, "notes_on_the_results": {"doubts": ["Off the path, the search met a minimum at -2.94 eV in r²SCAN+rVV10, in which bonds have already changed (Ge56–F81 formed). So there may be an easier way, and no value counts from it."]}, "run_times": ["search for the step's paths with the learned potential PET-MAD and D3(BJ) (81 atoms): 498 s on 16 vCPUs (AMD EPYC).", "starts for a second search with the learned potential PET-MAD and D3(BJ) (81 atoms): 180 s on 8 vCPUs (AMD EPYC).", "searches for saddles and their ends with a learned potential, and not DFT (81 atoms): 26 s on one shared H100.", "r²SCAN+rVV10 relaxation in VASP, with the learned potential PET-MAD choosing the steps, 7 runs (79 to 81 atoms): 492 to 11,227 s each on 32 vCPUs (AMD EPYC).", "r²SCAN+rVV10 single point in VASP, after a rough start in RPBE, 9 runs (79 to 81 atoms): 277 to 5,330 s each on 32 vCPUs (AMD EPYC, Intel Xeon).", "r²SCAN+rVV10 relaxation of a molecule in VASP, with the learned potential PET-MAD choosing the steps, 2 runs (1 to 2 atoms): 96 to 161 s each on 8 vCPUs (AMD EPYC, Intel Xeon).", "r²SCAN+rVV10 single point of a molecule in VASP, after a rough start in RPBE, 2 runs (1 to 2 atoms): 99 to 310 s each on 8 vCPUs (AMD EPYC).", "r²SCAN+rVV10 search for saddles and their ends in VASP, with the learned potential PET-MAD choosing the steps (81 atoms): 12,587 s on 32 vCPUs (AMD EPYC).", "search for the lowest product with the learned potential PET-MAD and D3(BJ) (81 atoms): 72 s on 16 vCPUs (AMD EPYC).", "first guesses at the step's saddles with the learned potential PET-MAD and D3(BJ) (81 atoms): 226 s on 16 vCPUs (AMD EPYC).", "relaxations with a learned potential, and not DFT (79 atoms): 4 s on one shared H100.", "checks of the proposed structures with the learned potential PET-MAD and D3(BJ) (81 atoms): 25 s on 8 vCPUs (Intel Xeon).", "rev-vdW-DF2 single point of a molecule in VASP, after a rough start in RPBE, 2 runs (1 to 2 atoms): 31 to 134 s each on 8 vCPUs (AMD EPYC).", "RPBE single point of a molecule in VASP, after a rough start in RPBE, 2 runs (1 to 2 atoms): 16 to 74 s each on 8 vCPUs (AMD EPYC).", "HSE06-D3(BJ) single point of a molecule in VASP, after a rough start in RPBE, 2 runs (1 to 2 atoms): 25 to 70 s each on 8 vCPUs (AMD EPYC).", "rev-vdW-DF2 single point in VASP, after a rough start in RPBE (80 atoms): 176 s on 16 vCPUs (AMD EPYC).", "RPBE single point in VASP, after a rough start in RPBE (80 atoms): 151 s on 16 vCPUs (AMD EPYC).", "HSE06-D3(BJ) single point in VASP, after a rough start in RPBE, 4 runs (79 to 81 atoms): 570 to 1,185 s each on 32 vCPUs (AMD EPYC).", "rev-vdW-DF2 single point in VASP, after a rough start in RPBE, 3 runs (79 to 81 atoms): 288 to 365 s each on 32 vCPUs (AMD EPYC, Intel Xeon).", "RPBE single point in VASP, after a rough start in RPBE, 3 runs (79 to 81 atoms): 217 to 280 s each on 32 vCPUs (AMD EPYC, Intel Xeon).", "r²SCAN+rVV10 force constants by finite differences in VASP, 4 runs (79 to 81 atoms): 2,431 to 7,246 s each on 32 vCPUs (AMD EPYC, Intel Xeon).", "r²SCAN+rVV10 force constants by finite differences in VASP, 2 runs (1 to 2 atoms): 274 to 481 s each on 8 vCPUs (AMD EPYC)."]}